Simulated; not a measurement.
{"formula": "Sr2AgIn", "space_group": "P2_1/m", "property": "relaxed structure and formation energy", "method": {"name": "r²SCAN", "program": "dft", "known_error": "On alloys and other crystals with few anions or none in our tests, it missed measured formation enthalpies by 0.05 eV per atom and volumes by 1.5% on average. Its competing phases and elements may have used any of our builds. Put on one zero, their energies agreed within 0.13 meV per atom in nine of ten, but about one magnetic run in fifty ended in another state."}, "notes": ["A learned potential took the relaxation's first steps, and DFT finished it. No distortion of lower symmetry was looked for, except any that an order of spins or orbitals brings, so the crystal may be unstable against one.", "The hull is built from a list of measured and predicted phases of these elements, in the same method. Most of those were relaxed by a learned potential and then loosely by DFT, which in a few left the potential's cell as it was.", "In our tests the cohesive energies of 22 transition metals missed by 0.4 eV per atom on average, and a compound carries its elements' errors in proportion.", "The states at the Fermi level are averaged over about 0.1 eV.", "A label such as Sr1 counts that element's sites, in the structure's order.", "The formation energy is relative to fcc Sr (ferromagnetic in r²SCAN, unlike the real metal; the moments lower that metal by about 8 meV per Sr atom), fcc Ag and tetragonal In.", "Our list of phases has no other structure of this formula, so none was compared."], "values": {"formation_energy_eV_per_atom": -0.384, "energy_above_hull_meV_per_atom": 43, "cohesive_energy_eV_per_atom": 2.6, "band_gap_eV": 0.0, "states_at_fermi_level_per_eV_per_atom": 0.65, "unenhanced_sommerfeld_coefficient_mJ_per_K2_per_mol_of_atoms": 1.52, "density_g_per_cm3": 4.81, "volume_Å3_per_atom": 34.35, "magnetic_order": "none", "dimensions_of_bonding": 3, "is_polar": false, "nearest_neighbours_Å": {"Ag–In": 2.85, "Sr–Ag": 3.31}, "neighbours": {"Sr1": "3 Ag (1 at 3.31 and 2 at 3.60 Å), 4 In (1 at 3.38, 1 at 3.45 and 2 at 3.56 Å) and 6 Sr (2 at 4.07, 2 at 4.26 and 2 at 4.27 Å)", "Sr2": "4 Ag (1 at 3.32, 1 at 3.45 and 2 at 3.58 Å), 3 In (1 at 3.39 and 2 at 3.54 Å) and 6 Sr (2 at 4.17, 2 at 4.25 and 2 at 4.26 Å)", "Ag": "2 In at 2.85 Å (121° apart) and 7 Sr at 3.31 to 3.60 Å", "In": "2 Ag at 2.85 Å (121° apart) and 7 Sr at 3.38 to 3.56 Å"}, "lowest_mixture_of_other_formulas": [{"formula": "SrAg", "space_group": "Pnma", "share_of_atoms": 0.5, "formation_energy_eV_per_atom": -0.289, "structure_is_from": "the Materials Project"}, {"formula": "SrIn", "space_group": "Fdd2", "share_of_atoms": 0.5, "formation_energy_eV_per_atom": -0.564, "structure_is_from": "the Materials Project"}], "energy_above_that_mixture_meV_per_atom": 43}, "structure": {"cell": {"a": 6.268, "b": 4.959, "c": 9.22, "beta": 106.51}, "sites": [["Sr", "2e", 0.2113, 0.25, 0.4324], ["Sr", "2e", 0.7148, 0.25, 0.9257], ["Ag", "2e", 0.1651, 0.25, 0.7814], ["In", "2e", 0.6529, 0.25, 0.2789]], "relaxed_in": "r²SCAN", "before_relaxation": {"source": "a calculated one from the Alexandria database", "space_group": "P2_1/m", "cell": {"a": 6.457, "b": 4.88, "c": 9.314, "beta": 108.87}, "sites": [["Sr", "2e", 0.2075, 0.25, 0.4265], ["Sr", "2e", 0.719, 0.25, 0.9316], ["Ag", "2e", 0.1588, 0.25, 0.7832], ["In", "2e", 0.6434, 0.25, 0.2831]]}}, "notes_on_the_results": {"notes": ["No moments survive from a start with parallel spins."]}, "run_times": {"relaxation_and_ground_state": ["The learned potential PET-MAD, first guess at the structure, which DFT may not use (8 atoms): 9 s on 4 vCPUs (Intel Xeon).", "r²SCAN single point, 3 runs (8 atoms): from 14 s (120 k-points, light settings) to 27 s (120 k-points, spin-polarised, light settings) on 4 vCPUs (AMD EPYC), summing to 67 s.", "r²SCAN single point (8 atoms, 336 k-points): 10 s on 16 vCPUs (AMD EPYC).", "r²SCAN relaxation (8 atoms, 150 k-points, 7 steps): 14 s on 16 vCPUs (AMD EPYC).", "r²SCAN single point with band energies (8 atoms, 196 k-points, bands at 256 k-points): 16 s on 16 vCPUs (AMD EPYC).", "Together these used 16 vCPU-minutes."]}}